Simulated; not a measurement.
{"material": "Al0.67Sc0.33N with Lu on 8.33% of the cation sites, stress-free", "wanted": "its permittivity, stiffness and piezoelectric constants", "series": ["Wurtzites with 4 Lu on cation sites, in a cell of 48 formula units, stress-free: the host changes", "Al0.67Sc0.33N with 4 X on cation sites, in a cell of 48 formula units, stress-free: the element X changes", "Al0.67Sc0.33N with n Lu on cation sites, in a cell of 48 formula units, stress-free: the number n changes"], "method": "Plane-wave PAW DFT in our DFT code, at 0 K, in a neutral periodic cell of 48 formula units, Al28Sc16Lu4N48, with a smooth cutoff centred at 570 eV (510 in HSE06). Structures were searched with the learned potential PET-MAD, and relaxed on the forces of r²SCAN+rVV10. The cations are in one fixed quasi-random arrangement. The cell's a and c are relaxed, and it keeps its hexagonal shape. Values in r²SCAN, PBEsol, LDA and HSE06 are each relaxed again in that functional, on its own lattice. Gaps are between the last filled and the first empty level on four k-points that include Γ, after a search for lower electronic states. Optical permittivities and Born charges are by perturbation theory, on k-points that our DFT code refines. The ions' harmonic response, the stiffness and the Berry phases are by finite differences on the k-point (¼, ¼, ¼), and in HSE06 on those four points.", "definitions": "Permittivities are relative and at fixed strain, stiffnesses are at fixed field, and piezoelectric constants are the proper ones. All are those of one domain, with no part from moving walls, hopping defects or a change of phase. Axis 3 is c, from a cation to the anion that it bonds along c, and the tensors are averaged about it. d33f = e33/C33 and e31f = e31 − e33·C13/C33 are a clamped film's, kt² = e33²/(e33² + ε₀·ε33·C33), and the sound speed is the longitudinal one at open circuit. The effective polar frequency is that at which one vibration with all the Born charges' strength would give the ions' part of the permittivity. The shifts are means along axis 3, for a field or a strain along it, and linearity is tested only there. Coordinations are Hoppe's effective ones.", "known_errors": ["Mean errors of r²SCAN+rVV10 against measurements at room temperature, with marks that were set beforehand: undoped wurtzites' stiffness, 5% on 15 values (mark 10%); undoped wurtzites' piezoelectric constants, 17% on 6 values (mark 20%); undoped wurtzites' static permittivity, 8% on 5 values (mark 15%); AlScN's stiffness, 5% on 14 values (mark 10%) and 8% on 6 changes with doping (mark 50%); AlScN's piezoelectric constants e, 10% on 11 values (mark 20%) and 22% on 2 changes with doping (mark 50%); AlScN's piezoelectric constants d, 13% on 7 values (mark 30%); d33 in wurtzite alloys other than AlScN, 57% on 4 values (mark 30%), which misses; their gain in d33, 37% on 6 changes with doping (mark 50%); AlN alloys' coupling, 36% on 7 values (mark 30%) and 65% on 2 changes with doping (mark 50%), which misses; AlN alloys' sound speed, 6% on 5 values (mark 7%) and 20% on 3 changes with doping (mark 50%); AlN alloys' static permittivity, 19% on 8 values (mark 20%); wurtzites' optical permittivity, 12% on 11 values (mark 10%) and 37% on 5 changes with doping (mark 50%), which misses.", "For AlN and its alloys alone, the sizes were off by these amounts: static permittivity −35 to +15% (9 values); constants e −13 to +24% (14 values); constants d −22 to +28% (9 values); coupling −4 to +94% (7 values); stiffness −16 to +14% (19 values); optical permittivity −6 to −3% (3 values).", "Most alloys' measured values are films' or resonators', and laboratories differ by up to about half, so that error may not all be the method's. Strained films, GaN's piezoelectric constants and hosts other than AlN, GaN and ZnO weren't checked against measurements.", "Against denser k-meshes, in three alloys, the semilocal permittivities, stiffnesses and e33 moved by 0.2% at most, and the shears' e by under 2%.", "In 8 polar cells VASP, along our DFT code's patterns of shifts, differed on average by 12.6% in the ions' part of ε33, 1.2% in e33 and 0.3% in C33.", "In 12 nitride alloys, the standard deviation between two or three quasi-random arrangements was 0 to 8% in e33, 1 to 12% in d33f and 0 to 5% in ε33."], "phases": {"wurtzite": {"static_permittivity_33": {"r²SCAN+rVV10": 13.67, "r²SCAN": 13.63, "PBEsol": 14.79, "LDA": 14.68, "HSE06": 13.5}, "static_permittivity_11": {"r²SCAN+rVV10": 9.8, "r²SCAN": 9.85, "PBEsol": 10.38, "LDA": 10.2, "HSE06": 9.6}, "optical_permittivity_33": {"r²SCAN+rVV10": 5.4, "r²SCAN": 5.37, "PBEsol": 5.94, "LDA": 5.9, "HSE06": 5.1}, "optical_permittivity_11": {"r²SCAN+rVV10": 5.17, "r²SCAN": 5.15, "PBEsol": 5.64, "LDA": 5.61, "HSE06": 4.89}, "e33_C_per_m2": {"r²SCAN+rVV10": 2.66, "r²SCAN": 2.54, "PBEsol": 2.86, "LDA": 3.04, "HSE06": 2.65}, "e31_C_per_m2": {"r²SCAN+rVV10": -0.75, "r²SCAN": -0.71, "PBEsol": -0.78, "LDA": -0.83, "HSE06": -0.73}, "e15_C_per_m2": {"r²SCAN+rVV10": -0.24, "r²SCAN": -0.23, "PBEsol": -0.24, "LDA": -0.24, "HSE06": -0.23}, "d33_pm_per_V": {"r²SCAN+rVV10": 29.5, "r²SCAN": 26.3, "PBEsol": 41.1, "LDA": 47.2, "HSE06": 28.9}, "d31_pm_per_V": {"r²SCAN+rVV10": -10.8, "r²SCAN": -9.7, "PBEsol": -14.8, "LDA": -17.0, "HSE06": -10.5}, "d15_pm_per_V": {"r²SCAN+rVV10": -2.4, "r²SCAN": -2.3, "PBEsol": -2.5, "LDA": -2.4, "HSE06": -2.3}, "d33f_pm_per_V": {"r²SCAN+rVV10": 14.03, "r²SCAN": 13.17, "PBEsol": 17.25, "LDA": 18.19, "HSE06": 14.01}, "e31f_C_per_m2": {"r²SCAN+rVV10": -2.65, "r²SCAN": -2.44, "PBEsol": -3.08, "LDA": -3.43, "HSE06": -2.6}, "thickness_coupling_kt2_percent": {"r²SCAN+rVV10": 23.5, "r²SCAN": 21.7, "PBEsol": 27.3, "LDA": 29.9, "HSE06": 23.7}, "C33_GPa": {"r²SCAN+rVV10": 189, "r²SCAN": 193, "PBEsol": 166, "LDA": 167, "HSE06": 189}, "C11_GPa": {"r²SCAN+rVV10": 287, "r²SCAN": 286, "PBEsol": 273, "LDA": 287, "HSE06": 288}, "C12_GPa": {"r²SCAN+rVV10": 150, "r²SCAN": 146, "PBEsol": 148, "LDA": 160, "HSE06": 148}, "C13_GPa": {"r²SCAN+rVV10": 135, "r²SCAN": 131, "PBEsol": 133, "LDA": 143, "HSE06": 134}, "C44_GPa": {"r²SCAN+rVV10": 100, "r²SCAN": 99, "PBEsol": 96, "LDA": 101, "HSE06": 101}, "sound_speed_along_c_km_per_s": {"r²SCAN+rVV10": 7.75, "r²SCAN": 7.75, "PBEsol": 7.43, "LDA": 7.49, "HSE06": 7.76}, "gap_eV": {"r²SCAN+rVV10": 3.59, "r²SCAN": 3.63, "PBEsol": 3.11, "LDA": 3.07, "HSE06": 4.45}, "lattice_constants_A": {"r²SCAN+rVV10": [3.319, 5.005], "r²SCAN": [3.32, 5.029], "PBEsol": [3.326, 4.973], "LDA": [3.304, 4.91], "HSE06": [3.321, 5.011]}, "what_explains_them_in_r²SCAN+rVV10": {"c_over_a": 1.508, "mean_u": 0.3999, "least_and_most_buckling_of_a_column_A": [0.29, 0.63], "volume_per_cation_site_A3": 23.87, "density_g_per_cm3": 4.126, "by_element": {"Al": {"coordination": 4.0, "bond_A": 1.914, "bader_charge_e": 2.49, "born_charge_11_33_e": [2.67, 2.76], "shift_against_N_pm_per_MV_per_cm": 0.28, "shift_against_N_pm_per_percent_of_strain": 1.1}, "Sc": {"coordination": 4.0, "bond_A": 2.084, "bader_charge_e": 1.88, "born_charge_11_33_e": [3.02, 3.27], "shift_against_N_pm_per_MV_per_cm": 0.48, "shift_against_N_pm_per_percent_of_strain": 2.22}, "Lu": {"coordination": 4.1, "bond_A": 2.16, "bader_charge_e": 1.92, "born_charge_11_33_e": [2.84, 3.16], "shift_against_N_pm_per_MV_per_cm": 0.43, "shift_against_N_pm_per_percent_of_strain": 2.15}, "N": {"coordination": 3.7, "bond_A": 1.968, "bader_charge_e": -2.24, "born_charge_11_33_e": [-2.8, -2.96]}}, "largest_shear_stress_that_the_held_shape_leaves_GPa": 0.6, "effective_polar_frequency_11_33_per_cm": [593, 468], "ions'_part_of_the_permittivity_33": {"linear": 8.28, "between fields of ±1 MV/cm": 8.26}, "with_the_ions_clamped": {"e33_C_per_m2": -0.49, "C33_GPa": 347}, "ions'_part_of_e33_C_per_m2": {"linear": 3.14, "between strains of ±0.5%": 3.15}}}}, "changes": {"from": "AlN with Sc on 33.3% of the cation sites, stress-free", "the wurtzite phase's static permittivity along c": {"r²SCAN+rVV10": 0.74, "r²SCAN": 0.74, "PBEsol": 0.88, "LDA": 0.92, "HSE06": 0.72, "methods_agree_on_the_sign": "yes"}, "the wurtzite phase's e33, in C/m²": {"r²SCAN+rVV10": 0.14, "r²SCAN": 0.13, "PBEsol": 0.17, "LDA": 0.19, "HSE06": 0.12, "methods_agree_on_the_sign": "yes"}, "the wurtzite phase's d33 with its plane clamped, in pm/V": {"r²SCAN+rVV10": 1.97, "r²SCAN": 1.85, "PBEsol": 2.73, "LDA": 2.9, "HSE06": 1.84, "methods_agree_on_the_sign": "yes"}, "the wurtzite phase's thickness coupling kt², in %": {"r²SCAN+rVV10": 2.5, "r²SCAN": 2.4, "PBEsol": 3.3, "LDA": 3.5, "HSE06": 2.3, "methods_agree_on_the_sign": "yes"}, "the wurtzite phase's C33, in GPa": {"r²SCAN+rVV10": -20, "r²SCAN": -20, "PBEsol": -19, "LDA": -20, "HSE06": -19, "methods_agree_on_the_sign": "yes"}}, "r²SCAN+rVV10_structure_of_the_wurtzite_phase": {"cell_A": [[9.956, 0.0, 0.0], [0.0, 11.496, 0.0], [0.0, 0.0, 10.011]], "fractional_positions": {"Al": "0.9986 0.0085 0.0031; 0.1651 0.2397 0.0076; 0.9971 0.1568 0.2522; 0.9937 0.0031 0.5028; 0.1541 0.2463 0.5001; 0.9962 0.1546 0.7532; 0.1588 0.9266 0.2549; 0.9956 0.5012 0.5098; 0.9947 0.6740 0.7541; 0.1605 0.9225 0.7525; 0.3350 0.1684 0.2638; 0.5079 0.4077 0.2649; 0.5113 0.2459 0.5008; 0.3379 0.4946 0.0185; 0.4993 0.7569 0.0010; 0.5091 0.9231 0.2583; 0.5116 0.7560 0.5050; 0.5010 0.9152 0.7466; 0.8366 0.2392 0.0034; 0.6674 0.1609 0.2568; 0.6719 0.9981 0.5054; 0.8335 0.2358 0.5036; 0.6731 0.1565 0.7486; 0.8306 0.9261 0.2576; 0.6711 0.5066 0.5085; 0.8310 0.7543 0.5123; 0.6681 0.6807 0.7493; 0.8373 0.9237 0.7470", "Sc": "0.1639 0.4031 0.2416; 0.9987 0.4929 0.9953; 0.1662 0.7578 0.9848; 0.1622 0.7562 0.5078; 0.3286 0.0009 0.0084; 0.4980 0.2496 0.9980; 0.3350 0.9974 0.4810; 0.3316 0.1579 0.7331; 0.5014 0.4152 0.7315; 0.3392 0.6778 0.2372; 0.3353 0.5008 0.4774; 0.3438 0.6704 0.7502; 0.6663 0.0003 0.9932; 0.8274 0.4041 0.2585; 0.8304 0.7656 0.9873; 0.6638 0.6739 0.2517", "Lu": "0.1711 0.4111 0.7514; 0.9948 0.6742 0.2475; 0.8324 0.4052 0.7324; 0.6616 0.5030 0.9901", "N": "0.9955 0.0000 0.1950; 0.1656 0.2248 0.1982; 0.9951 0.1628 0.4411; 0.1477 0.4097 0.4565; 0.0002 0.9976 0.6915; 0.1474 0.2335 0.6866; 0.0016 0.1675 0.9461; 0.1807 0.4055 0.9785; 0.9925 0.4933 0.1996; 0.1700 0.7724 0.1955; 0.9856 0.6632 0.4642; 0.1471 0.9255 0.4418; 0.0022 0.5173 0.7025; 0.1574 0.7584 0.7212; 0.9949 0.6662 0.9468; 0.1528 0.9330 0.9408; 0.3370 0.0039 0.2282; 0.5019 0.2460 0.2127; 0.3332 0.1830 0.4561; 0.5209 0.4094 0.4581; 0.3316 0.9812 0.6926; 0.5180 0.2369 0.6904; 0.3223 0.1684 0.9425; 0.4803 0.4176 0.9390; 0.3483 0.4905 0.2169; 0.5039 0.7727 0.1881; 0.3470 0.6834 0.4513; 0.5211 0.9126 0.4458; 0.3365 0.5059 0.6805; 0.5150 0.7603 0.6915; 0.3450 0.6571 0.9696; 0.4914 0.9096 0.9354; 0.6666 0.0040 0.2040; 0.8326 0.2295 0.1953; 0.6697 0.1604 0.4467; 0.8319 0.4107 0.4772; 0.6665 0.9956 0.6988; 0.8355 0.2184 0.6884; 0.6762 0.1708 0.9377; 0.8344 0.3952 0.9510; 0.6563 0.4947 0.2074; 0.8234 0.7733 0.1943; 0.6719 0.6693 0.4602; 0.8339 0.9182 0.4514; 0.6650 0.5216 0.7015; 0.8343 0.7593 0.7056; 0.6543 0.6849 0.9392; 0.8468 0.9360 0.9335"}}, "run_times": ["one phase's search with PET-MAD, and its r²SCAN+rVV10 relaxations in our DFT code, 2 runs (96 atoms): 137 to 157 s each on 8 vCPUs (AMD EPYC).", "r²SCAN+rVV10 relaxations and responses to fields and strains, for 1 phase, in our DFT code (96 atoms): 757 s on 16 vCPUs (AMD EPYC).", "the phases relaxed again in r²SCAN, in our DFT code, with steps from PET-MAD (96 atoms): 47 s on 8 vCPUs (AMD EPYC).", "r²SCAN relaxations and responses to fields and strains, for 1 phase, in our DFT code (96 atoms): 525 s on 16 vCPUs (AMD EPYC).", "the phases relaxed again in PBEsol, in our DFT code, with steps from PET-MAD (96 atoms): 48 s on 8 vCPUs (AMD EPYC).", "PBEsol relaxations and responses to fields and strains, for 1 phase, in our DFT code (96 atoms): 404 s on 16 vCPUs (AMD EPYC).", "the phases relaxed again in LDA, in our DFT code, with steps from PET-MAD (96 atoms): 55 s on 8 vCPUs (AMD EPYC).", "LDA relaxations and responses to fields and strains, for 1 phase, in our DFT code (96 atoms): 342 s on 16 vCPUs (AMD EPYC).", "HSE06 relaxations and responses to fields and strains, for 1 phase, in our DFT code (96 atoms): 158 s on one H200."]}